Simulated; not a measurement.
{"formula": "Li2HgGa2Cl6", "space_group": "P-1", "property": "electric field gradients and quadrupole couplings", "method": {"name": "r²SCAN+rVV10", "program": "dft", "known_error": "These runs use's own PAW data, which differ from the ground state's."}, "notes": ["The gradients are for atoms at rest. Vzz is the tensor's principal value of largest size. A coupling is the size of eQVzz/h, for the isotope's tabulated quadrupole moment Q (Stone, IAEA, INDC(NDS)-0833, 2021). A site's number counts its element's sites in the structure's order.", "Spin–orbit coupling is left out, which can move the gradients at and beside Hg. In our tests it moved some heavy elements' by next to nothing, and Bi's in Bi₂Se₃ by over half.", "We haven't compared a gradient at Hg with measurement, so the known error doesn't cover it.", "The remaining notes are on the crystal's structure and ground state.", "The gap of a halide in r²SCAN+rVV10 is typically 25 to 35% too narrow, by our tests."], "structure": {"cell": {"a": 6.266, "b": 6.406, "c": 8.587, "alpha": 68.73, "beta": 73.68, "gamma": 73.73}, "sites": [["Li", "2i", 0.172, 0.2925, 0.1428], ["Hg", "1a", 0, 0, 0], ["Ga", "2i", 0.4693, 0.5866, 0.3557], ["Cl", "2i", 0.1673, 0.5248, 0.3055], ["Cl", "2i", 0.2545, 0.5386, 0.8488], ["Cl", "2i", 0.4425, 0.9657, 0.2606]], "relaxed_in": "r²SCAN+rVV10", "starting_structure": "a calculated one from the Alexandria database"}, "values": {"sites": {"Li": {"Vzz_1e21_V_per_m2": 0.063, "asymmetry": 0.33, "isotope": "7Li", "quadrupole_coupling_size_MHz": 0.061, "highest_NQR_line_MHz": 0.031}, "Hg": {"Vzz_1e21_V_per_m2": 9.04, "asymmetry": 0.45, "Vzz_axis": "towards a neighbouring Li", "isotope": "201Hg", "quadrupole_coupling_size_MHz": 84.6, "highest_NQR_line_MHz": 43.7}, "Ga": {"Vzz_1e21_V_per_m2": -10.6, "asymmetry": 0.43, "isotope": "69Ga", "quadrupole_coupling_size_MHz": 43.9, "highest_NQR_line_MHz": 22.6}, "Cl1": {"Vzz_1e21_V_per_m2": 15.5, "asymmetry": 0.18, "isotope": "35Cl", "quadrupole_coupling_size_MHz": 30.7, "highest_NQR_line_MHz": 15.4}, "Cl2": {"Vzz_1e21_V_per_m2": 13.6, "asymmetry": 0.35, "isotope": "35Cl", "quadrupole_coupling_size_MHz": 26.8, "highest_NQR_line_MHz": 13.7}, "Cl3": {"Vzz_1e21_V_per_m2": 15.1, "asymmetry": 0.16, "isotope": "35Cl", "quadrupole_coupling_size_MHz": 29.8, "highest_NQR_line_MHz": 15.0}}}, "ground_state": {"method": "r²SCAN+rVV10", "program": "dft", "energy_above_hull_meV_per_atom": 109, "magnetic_order": "none"}, "run_times": {"this_property": ["r²SCAN+rVV10 single point with electric field gradients (11 atoms, 144 k-points): 80 s on 4 vCPUs (Intel Xeon)."]}}